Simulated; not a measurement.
{"formula": "HgPtCl6", "space_group": "C2/c", "property": "electric field gradients and quadrupole couplings", "method": {"name": "r²SCAN+rVV10", "program": "dft", "known_error": "These runs use's own PAW data, which differ from the ground state's."}, "notes": ["The gradients are for atoms at rest. Vzz is the tensor's principal value of largest size. A coupling is the size of eQVzz/h, for the isotope's tabulated quadrupole moment Q (Stone, IAEA, INDC(NDS)-0833, 2021). A site's number counts its element's sites in the structure's order.", "Spin–orbit coupling is left out, which can move the gradients at and beside Hg and Pt. In our tests it moved some heavy elements' by next to nothing, and Bi's in Bi₂Se₃ by over half.", "We haven't compared a gradient at Hg with measurement, so the known error doesn't cover it.", "The remaining notes are on the crystal's structure and ground state.", "In our tests on compounds of Rh, Ir, Pd, Pt or Au with oxygen or a halogen, the gap in r²SCAN+rVV10 was typically 30 to 50% narrower than HSE06's, which may itself be too wide."], "caution": "The crystal's structure or ground state is in some doubt; see the notes after the results.", "values": {"sites": {"Hg": {"Vzz_1e21_V_per_m2": -14.2, "asymmetry": 0.63, "Vzz_axis": "along b", "isotope": "201Hg", "quadrupole_coupling_size_MHz": 133, "highest_NQR_line_MHz": 70.9}, "Pt": {"Vzz_1e21_V_per_m2": null}, "Cl1": {"Vzz_1e21_V_per_m2": 24.4, "asymmetry": 0.65, "isotope": "35Cl", "quadrupole_coupling_size_MHz": 48.2, "highest_NQR_line_MHz": 25.8}, "Cl2": {"Vzz_1e21_V_per_m2": 24.2, "asymmetry": 0.71, "isotope": "35Cl", "quadrupole_coupling_size_MHz": 47.7, "highest_NQR_line_MHz": 25.8}, "Cl3": {"Vzz_1e21_V_per_m2": 25.5, "asymmetry": 0.23, "isotope": "35Cl", "quadrupole_coupling_size_MHz": 50.4, "highest_NQR_line_MHz": 25.4}}}, "structure": {"cell": {"a": 10.675, "b": 7.332, "c": 9.803, "beta": 92.86}, "sites": [["Hg", "4e", 0, 0.0082, 0.25], ["Pt", "4c", 0.25, 0.25, 0], ["Cl", "8f", 0.0702, 0.3134, 0.1151], ["Cl", "8f", 0.143, 0.293, 0.7921], ["Cl", "8f", 0.1825, 0.0505, 0.4895]], "relaxed_in": "r²SCAN+rVV10", "starting_structure": "a calculated one from the Alexandria database"}, "ground_state": {"method": "r²SCAN+rVV10", "program": "dft", "energy_above_hull_meV_per_atom": 50, "magnetic_order": "none"}, "notes_on_the_results": {"notes": ["In 10²¹ V/m², Vzz comes out as +1.92 (asymmetry 0.42) at Pt. That isn't given as a value, since it's what is left of large parts that cancel, on which our codes have disagreed.", "The remaining notes are on the crystal's structure and ground state.", "The crystal lies 50 meV per atom above another structure of this formula, one from our own calculations in space group P4_2/m."]}, "run_times": {"this_property": ["r²SCAN+rVV10 single point with electric field gradients (16 atoms, 100 k-points): 60 s on 4 vCPUs (Intel Xeon)."]}}